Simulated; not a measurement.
{"formula": "MgHgSe2", "space_group": "Pmn2_1", "property": "second-order optical susceptibility", "method": {"name": "r²SCAN perturbation theory to third order, for the electrons at low frequency with the ions held, on the structure from r²SCAN+rVV10", "program": "Our DFT code, with our own scripts for the figures over directions", "known_error": "In our tests on CdTe, ZnGeP₂, GaAs and ZnO, whose gaps in r²SCAN are under 1.5 eV, the largest entries were 1.2, 1.2, 1.35 and 3.2 times those measured with infrared light (ZnO's by Zu et al., arXiv:2304.14532), and a smaller entry was far rougher."}, "notes": ["The response has local fields but no excitons, and keeps r²SCAN's own gap, which is about 0.9 eV on its k-mesh, though a mesh can miss the band edges.", "d is half of χ⁽²⁾, in Voigt's notation with x, y and z along a, b and c. Symmetry, and Kleinman's at low frequency, gives the entries that aren't listed, and all change sign in the inverted crystal.", "A powder's d is Kurtz and Perry's root mean square over orientations, which ignores phase matching. The largest d is a size, without its sign.", "A direction in square brackets is a lattice vector's.", "The tests that give the known error had no compound of Hg.", "The values leave out spin–orbit coupling.", "The remaining notes are on the crystal's structure and ground state.", "Without spin–orbit coupling, a narrow gap in r²SCAN+rVV10 of a compound of Sb, Te, Hg or Tl can be too wide as well as too narrow."], "structure": {"cell": {"a": 4.28, "b": 8.49, "c": 6.04}, "sites": [["Mg", "2a", 0, 0.1226, 0], ["Hg", "2a", 0, 0.6329, 0.0058], ["Se", "2a", 0, 0.3696, 0.2439], ["Se", "2a", 0, 0.8865, 0.266]], "relaxed_in": "r²SCAN+rVV10", "starting_structure": "a calculated one from the Alexandria database"}, "values": {"powder_d_pm_per_V": 41.0, "largest_d_with_pump_and_harmonic_polarised_alike_pm_per_V": 62.1, "light_polarised_for_that_d": "along [201]", "d_pm_per_V": {"d31": -54.5, "d32": 41.5, "d33": 4.31}, "refractive_indices_for_light_polarised": {"along a": 2.674, "along b": 2.558, "along c": 2.545}, "miller_ratio_pm_per_V": 0.219}, "ground_state": {"method": "r²SCAN+rVV10", "program": "our DFT code", "energy_above_hull_meV_per_atom": 35, "magnetic_order": "none"}, "repeats": [{"of": "the static χ⁽²⁾", "report": ["Static χ⁽²⁾: not repeated. The semilocal gap is under 1.8 eV, which is too narrow for the k-points that we allow in ABINIT."]}], "notes_on_the_results": {"notes": ["Miller's ratio is the powder's d over the cube of the mean linear susceptibility. The run bounds its own numerical error at 0.04 pm/V in an entry of d."]}, "run_times": {"this_property": ["Our DFT code, r²SCAN DFPT Raman tensors and χ⁽²⁾ with their ground state (8 atoms, 72 k-points, 350-point k-mesh for the density and further k-points of its own for the field's response): 5.7 min on 16 vCPUs (AMD EPYC)."]}}